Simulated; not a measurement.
{"formula": "LaCo5P2", "space_group": "Immm", "property": "magnetic moments under pressure", "method": {"name": "r²SCAN, from cells of slightly less and more volume with the shape and atoms relaxed, at 0 K", "program": "dft", "known_error": "In our tests of r²SCAN on three strongly magnetic metals, the net moment's fall with pressure was within 12% of the measured one in two of them, but three times too small in YFe₂, and in 29 crystals whose d ln m/d ln V was 1 or more, another meta-GGA found no magnetic order in half, and typically differed by a factor of two in the rest."}, "notes": ["The remaining notes are on the crystal's structure and ground state.", "r²SCAN puts the magnetic metals Cr, Fe and Co too low in energy beside many of their compounds, so one that has been made can seem unstable, most of all where that element is among its competing phases.", "r²SCAN can give a metal moments that are too large, or that the real one lacks, and can choose the wrong order."], "caution": "Some of these results are doubtful; see the notes after them.", "structure": {"cell": {"a": 3.709, "b": 6.344, "c": 8.92}, "sites": [["La", "2a", 0, 0, 0], ["Co", "2d", 0.5, 0, 0.5], ["Co", "8l", 0, 0.1863, 0.3484], ["P", "4j", 0.5, 0, 0.2618]], "relaxed_in": "r²SCAN", "starting_structure": "a calculated one from the Alexandria database"}, "values": {"log_moment_slope_with_log_volume": 8.86, "hydrostatic_bulk_modulus_GPa": 131}, "ground_state": {"method": "r²SCAN", "program": "dft", "energy_above_hull_meV_per_atom": 186, "magnetic_order": "ferrimagnetic"}, "notes_on_the_results": {"notes": ["With 2% less and more volume (steps of 0.02 in ln V), and the shape and atoms relaxed, in the same magnetic order, the pressure changes by +2.98 and −2.27 GPa, which is a bulk modulus of 131 GPa. Each 1% of volume changes a by 0.61%, b by 0.19% and c by 0.20%.", "The integral of the spin density's size, which is 0.52 μB per atom, changes by −15.80% when squeezed and by +19.64% when stretched, so d ln m/d ln V is 8.86. The net moment changes by −0.106 and +0.198 μB per formula unit.", "Its elastic constants didn't settle whether the structure is mechanically stable, and these results are for it with its symmetry kept."]}, "run_times": {"this_property": ["r²SCAN relaxation in a fixed cell, 6 runs (8 atoms, 864 k-points, spin-polarised): from 18 s (3 steps) to 41 s (4 steps) on 16 vCPUs (AMD EPYC), summing to 2.9 min."]}}